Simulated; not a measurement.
{"formula": "BaGd2PdO5", "space_group": "P4/mbm", "property": "electronic permittivity and Born charges", "method": {"name": "HSE06 perturbation theory, with the ions held, on the structure from r²SCAN, in its magnetic order", "program": "dft", "known_error": "In our tests of HSE06 on 15 magnetic insulators, beside four in which it gave no value or didn't finish, the electronic permittivity was typically 6% from the measured one, and no crystal's mean error was much over 10%, except in two compounds of Eu, whose values were 20 and 51% too high."}, "notes": ["The indices and the reflectance, at normal incidence, hold well below the gap and above the vibrations, and the polarisability is by Clausius and Mossotti's relation. A single permittivity is a mean over directions, and the single index and the reflectance follow from the mean electronic permittivity. The principal indices are listed lowest first, and the birefringence is their spread.", "Tensors have x along a and y in the plane of a and b, and a Born tensor is that of the atom at its site's listed position, with a row for each direction of the field. An element's sites are numbered in the structure's order.", "The structure's stability wasn't tested in HSE06.", "The remaining notes are on the crystal's structure and ground state.", "The gap in r²SCAN is typically 20 to 30% too narrow, by our tests.", "r²SCAN can choose the wrong magnetic order, or give one to a crystal that really has none."], "structure": {"cell": {"a": 6.608, "c": 5.882}, "sites": [["Ba", "2a", 0, 0, 0], ["Gd", "4h", 0.1736, 0.6736, 0.5], ["Pd", "2d", 0, 0.5, 0], ["O", "2b", 0, 0, 0.5], ["O", "8k", 0.3586, 0.8586, 0.2548]], "relaxed_in": "r²SCAN", "starting_structure": "a measured one from the Crystallography Open Database"}, "values": {"electronic_permittivity": 4.77, "refractive_index": 2.18, "principal_refractive_indices": [2.152, 2.152, 2.248], "birefringence": 0.096, "reflectance_below_the_gap": 0.138, "electronic_polarisability_Å3_per_formula_unit": 17.1, "electronic_permittivity_tensor": [[4.63, 0, 0], [0, 4.63, 0], [0, 0, 5.05]], "born_charges_e": [{"site": "Ba", "mean": 2.85, "tensor": [[2.87, -0.07, 0], [0.07, 2.87, 0], [0, 0, 2.8]]}, {"site": "Gd", "mean": 4.18, "tensor": [[4.25, 0.46, 0], [0.46, 4.25, 0], [0, 0, 4.06]]}, {"site": "Pd", "mean": 1.23, "tensor": [[0.49, -1.01, 0], [-1.01, 0.49, 0], [0, 0, 2.71]]}, {"site": "O1", "mean": -2.69, "tensor": [[-2.96, 0.3, 0], [-0.3, -2.96, 0], [0, 0, -2.14]]}, {"site": "O2", "mean": -2.44, "tensor": [[-2.22, -0.33, 0.46], [-0.33, -2.22, 0.46], [0.64, 0.64, -2.87]]}]}, "ground_state": {"method": "r²SCAN", "program": "dft", "energy_above_hull_meV_per_atom": 0, "magnetic_order": "antiferromagnetic"}, "run_times": {"this_property": ["HSE06 single point (18 atoms, 3×3×3 k-mesh, spin-polarised): 37 s on 16 vCPUs (AMD EPYC).", "HSE06 DFPT permittivity and Born charges with their ground state (18 atoms, 3×3×3 k-mesh, further k-points of its own for the field's response, spin-polarised): 5.0 min on 32 vCPUs (Intel Xeon).", "Together these used 2.8 vCPU-hours."]}}